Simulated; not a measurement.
{"formula": "RbTlMgF6", "space_group": "Imma", "property": "Bader charges", "method": {"name": "r²SCAN, with Bader's analysis of the density", "program": "our DFT code", "known_error": "In our tests on over 100 crystals, our DFT code's and VASP's mean charges of an element differed by 0.01 e in the median, and by about 0.3 e at most, in perchlorates, where our DFT code's match a calculation with all the electrons."}, "notes": ["Sites are numbered by element in the order of the structure's list, and are given only where an element's atoms differ by 0.05 e or more.", "A Bader charge is not an oxidation state: in a salt it's usually smaller, and in an alloy it also counts how the atoms share the space.", "Our own script averages the atoms' charges, and gives any maximum of the density on a bond between two like atoms of a non-metal or metalloid to those atoms.", "The values leave out spin–orbit coupling.", "The remaining notes are on the crystal's structure and ground state.", "The gap of a halide in r²SCAN is typically 25 to 35% too narrow, by our tests."], "structure": {"cell": {"a": 7.441, "b": 7.877, "c": 10.57}, "sites": [["Rb", "4e", 0, 0.25, 0.5606], ["Tl", "4a", 0, 0, 0], ["Mg", "4c", 0.25, 0.25, 0.25], ["F", "4e", 0, 0.25, 0.284], ["F", "4e", 0, 0.25, 0.9031], ["F", "16j", 0.2249, 0.0716, 0.1161]], "relaxed_in": "r²SCAN", "starting_structure": "a calculated one from the Alexandria database"}, "values": {"mean_charges_e": {"Rb": 0.94, "Tl": 1.95, "Mg": 1.79, "F": -0.78}, "charges_of_unlike_sites_e": {"F1": -0.89, "F2": -0.71, "F3": -0.77}, "mean_basin_volumes_Å3": {"Rb": 29.4, "Tl": 15.2, "Mg": 4.3, "F": 16.2}}, "ground_state": {"method": "r²SCAN", "program": "our DFT code", "energy_above_hull_meV_per_atom": 28, "magnetic_order": "none"}, "notes_on_the_results": {"notes": ["The basins leave out 6% of the cell, where the density is under 0.001 electrons per bohr³."]}, "run_times": {"this_property": ["Our DFT code, r²SCAN single point with Bader charges (18 atoms, 5×5×5 k-mesh): 38 s on 4 vCPUs (Intel Xeon)."]}}